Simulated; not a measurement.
{"series": "A free film of tetragonal (P4₂/nmc) HfO2 with (101) faces, at its crystal's own lattice, with 2 × (H2O taken up) on each face of the cell", "what_changes": "the thickness", "about": "These values are gathered from the members' own records, and the series may have further members that aren't given here. A pair of members is compared in the methods that have both. The methods disagree on it if two put it in opposite orders, each by more than any stated margin, and it's otherwise too close to tell if one is within that margin. Signs are counted likewise. A percentage is null where the mean size is within the margin. Agreement between methods doesn't show that they're right.", "quantities": [{"quantity": "the mean surface energy of its two faces, against free H2O at 0 K, in J/m²", "methods_and_checks": ["Single points, in VASP unless another code is named, on r²SCAN+rVV10 structures that the learned potential PET-MAD searched, at 0 K with static nuclei. One-shot HSE06 is HSE06's energy and levels on r²SCAN+rVV10's orbitals, without self-consistency. r²SCAN+rVV10's adsorption energies of water, with no vibrations, against 10 heats measured on oxides' powders: 39% off on average (our mark is 25%), and 10 are too large in size; the changes between them are 59% off (mark 50%), and 26 of 33 go the right way. This missed our marks. r²SCAN+rVV10's adsorption energies of water and ammonia, with no vibrations, against 6 from thermal desorption off single faces of TiO2 and MgO: 24% off on average (our mark is 25%), and 5 are too large in size; the changes between them are 40% off (mark 50%), and 6 of 6 go the right way. This met our marks. r²SCAN+rVV10's surface energies with water, against 7 measured on powders: 62% off on average (our mark is 25%), and 0 are too large in size; the changes between them are 92% off (mark 50%), and 13 of 17 go the right way. This missed our marks. A search with twice the effort, from another seed, found a lower form, by over 0.02 J/m², in 3 of 34 films with an ending or moved ions that keep their phase. The largest gain was 0.09 J/m², or 8% of their mean surface energy. The records give the forms so found, but a film with no such start may have missed as much."], "members": [{"member": "5 layers", "note": "A film that we count as having left this phase is 0.06 J/m² lower in r²SCAN+rVV10. The bare film that its change counts from is only metastable, 0.09 J/m² over one that has left the phase, in r²SCAN+rVV10.", "r²SCAN+rVV10": 0.407, "r²SCAN": 0.252, "PBEsol": 0.188, "LDA": 0.129, "one-shot HSE06": 0.231}, {"member": "6 layers", "note": "A film that we count as having left this phase is 0.08 J/m² lower in r²SCAN+rVV10.", "r²SCAN+rVV10": 0.406, "r²SCAN": 0.245, "PBEsol": 0.188, "LDA": 0.137, "one-shot HSE06": 0.22}], "agreement": {"margin": 0.02, "all methods": {"on_each_member's_sign": {"agree": 2, "disagree": 0}, "on_each_pair's_order": {"agree": 0, "disagree": 0, "too_close_to_tell": 1}}, "r²SCAN against r²SCAN+rVV10": {"on_each_member's_sign": {"agree": 2, "disagree": 0}, "on_each_pair's_order": {"agree": 0, "disagree": 0, "too_close_to_tell": 1}, "mean_difference": -0.158, "mean_absolute_difference_as_percent_of_the_mean_size": 38.9, "mean_absolute_difference_in_changes_between_members_as_percent_of_their_mean_size": null}, "PBEsol against r²SCAN+rVV10": {"on_each_member's_sign": {"agree": 2, "disagree": 0}, "on_each_pair's_order": {"agree": 0, "disagree": 0, "too_close_to_tell": 1}, "mean_difference": -0.218, "mean_absolute_difference_as_percent_of_the_mean_size": 53.8, "mean_absolute_difference_in_changes_between_members_as_percent_of_their_mean_size": null}, "LDA against r²SCAN+rVV10": {"on_each_member's_sign": {"agree": 2, "disagree": 0}, "on_each_pair's_order": {"agree": 0, "disagree": 0, "too_close_to_tell": 1}, "mean_difference": -0.273, "mean_absolute_difference_as_percent_of_the_mean_size": 67.3, "mean_absolute_difference_in_changes_between_members_as_percent_of_their_mean_size": null}, "one-shot HSE06 against r²SCAN+rVV10": {"on_each_member's_sign": {"agree": 2, "disagree": 0}, "on_each_pair's_order": {"agree": 0, "disagree": 0, "too_close_to_tell": 1}, "mean_difference": -0.181, "mean_absolute_difference_as_percent_of_the_mean_size": 44.5, "mean_absolute_difference_in_changes_between_members_as_percent_of_their_mean_size": null}}}, {"quantity": "the film's energy over the compound's usual crystal, against free H2O at 0 K, in meV per cation", "methods_and_checks": ["Single points, in VASP unless another code is named, on r²SCAN+rVV10 structures that the learned potential PET-MAD searched, at 0 K with static nuclei. One-shot HSE06 is HSE06's energy and levels on r²SCAN+rVV10's orbitals, without self-consistency. r²SCAN+rVV10's adsorption energies of water, with no vibrations, against 10 heats measured on oxides' powders: 39% off on average (our mark is 25%), and 10 are too large in size; the changes between them are 59% off (mark 50%), and 26 of 33 go the right way. This missed our marks. r²SCAN+rVV10's adsorption energies of water and ammonia, with no vibrations, against 6 from thermal desorption off single faces of TiO2 and MgO: 24% off on average (our mark is 25%), and 5 are too large in size; the changes between them are 40% off (mark 50%), and 6 of 6 go the right way. This met our marks. r²SCAN+rVV10's surface energies with water, against 7 measured on powders: 62% off on average (our mark is 25%), and 0 are too large in size; the changes between them are 92% off (mark 50%), and 13 of 17 go the right way. This missed our marks. A search with twice the effort, from another seed, found a lower form, by over 0.02 J/m², in 3 of 34 films with an ending or moved ions that keep their phase. The largest gain was 0.09 J/m², or 8% of their mean surface energy. The records give the forms so found, but a film with no such start may have missed as much."], "members": [{"member": "5 layers", "note": "A film that we count as having left this phase is 0.06 J/m² lower in r²SCAN+rVV10. The bare film that its change counts from is only metastable, 0.09 J/m² over one that has left the phase, in r²SCAN+rVV10.", "r²SCAN+rVV10": 241.4, "r²SCAN": 217.7, "PBEsol": 187.3, "LDA": 150.6, "one-shot HSE06": 220.0}, {"member": "6 layers", "note": "A film that we count as having left this phase is 0.08 J/m² lower in r²SCAN+rVV10.", "r²SCAN+rVV10": 222.1, "r²SCAN": 204.5, "PBEsol": 178.5, "LDA": 146.5, "one-shot HSE06": 206.6}], "agreement": {"margin": 3.0, "all methods": {"on_each_member's_sign": {"agree": 2, "disagree": 0}, "on_each_pair's_order": {"agree": 1, "disagree": 0}}, "r²SCAN against r²SCAN+rVV10": {"on_each_member's_sign": {"agree": 2, "disagree": 0}, "on_each_pair's_order": {"agree": 1, "disagree": 0}, "mean_difference": -20.7, "mean_absolute_difference_as_percent_of_the_mean_size": 8.9, "mean_absolute_difference_in_changes_between_members_as_percent_of_their_mean_size": 31.6}, "PBEsol against r²SCAN+rVV10": {"on_each_member's_sign": {"agree": 2, "disagree": 0}, "on_each_pair's_order": {"agree": 1, "disagree": 0}, "mean_difference": -48.8, "mean_absolute_difference_as_percent_of_the_mean_size": 21.1, "mean_absolute_difference_in_changes_between_members_as_percent_of_their_mean_size": 54.4}, "LDA against r²SCAN+rVV10": {"on_each_member's_sign": {"agree": 2, "disagree": 0}, "on_each_pair's_order": {"agree": 1, "disagree": 0}, "mean_difference": -83.2, "mean_absolute_difference_as_percent_of_the_mean_size": 35.9, "mean_absolute_difference_in_changes_between_members_as_percent_of_their_mean_size": 78.8}, "one-shot HSE06 against r²SCAN+rVV10": {"on_each_member's_sign": {"agree": 2, "disagree": 0}, "on_each_pair's_order": {"agree": 1, "disagree": 0}, "mean_difference": -18.5, "mean_absolute_difference_as_percent_of_the_mean_size": 8.0, "mean_absolute_difference_in_changes_between_members_as_percent_of_their_mean_size": 30.6}}}, {"quantity": "the film's gap, in eV", "methods_and_checks": ["Single points, in VASP unless another code is named, on r²SCAN+rVV10 structures that the learned potential PET-MAD searched, at 0 K with static nuclei. One-shot HSE06 is HSE06's energy and levels on r²SCAN+rVV10's orbitals, without self-consistency. The crystals' ionisation energies in HSE06, one-shot or self-consistent, against 9 from photoemission on oxides and GaN: 7% off on average (our mark is 10%), and 3 are too large in size; the changes between them are 71% off (mark 50%), and 24 of 27 go the right way. This missed our marks. A search with twice the effort, from another seed, found a lower form, by over 0.02 J/m², in 3 of 34 films with an ending or moved ions that keep their phase. The largest gain was 0.09 J/m², or 8% of their mean surface energy. The records give the forms so found, but a film with no such start may have missed as much. With hydrogen on the faces, the levels depend on which of several nearly tied arrangements is lowest. In 33 of our first 94 watered films with several forms, those within 0.1 eV of each other differed by over 0.5 eV in the vacuum's step, and by up to 1.9 eV, or 30% of an ionisation energy. One-shot gaps are wider than self-consistent ones by 10% in TiO2, 32% in CeO2, and within 5% of them in our other compounds that had both."], "members": [{"member": "5 layers", "note": "A film that we count as having left this phase is 0.06 J/m² lower in r²SCAN+rVV10. The bare film that its change counts from is only metastable, 0.09 J/m² over one that has left the phase, in r²SCAN+rVV10.", "r²SCAN+rVV10": 4.84, "one-shot HSE06": 6.1}, {"member": "6 layers", "note": "A film that we count as having left this phase is 0.08 J/m² lower in r²SCAN+rVV10.", "r²SCAN+rVV10": 4.72, "one-shot HSE06": 5.99}], "agreement": {"margin": 0.05, "one-shot HSE06 against r²SCAN+rVV10": {"on_each_member's_sign": {"agree": 2, "disagree": 0}, "on_each_pair's_order": {"agree": 1, "disagree": 0}, "mean_difference": 1.27, "mean_absolute_difference_as_percent_of_the_mean_size": 26.5, "mean_absolute_difference_in_changes_between_members_as_percent_of_their_mean_size": 8.3}}}, {"quantity": "the crystal's ionisation energy through the film's faces, as their mean, in eV", "methods_and_checks": ["Single points, in VASP unless another code is named, on r²SCAN+rVV10 structures that the learned potential PET-MAD searched, at 0 K with static nuclei. One-shot HSE06 is HSE06's energy and levels on r²SCAN+rVV10's orbitals, without self-consistency. The crystals' ionisation energies in HSE06, one-shot or self-consistent, against 9 from photoemission on oxides and GaN: 7% off on average (our mark is 10%), and 3 are too large in size; the changes between them are 71% off (mark 50%), and 24 of 27 go the right way. This missed our marks. A search with twice the effort, from another seed, found a lower form, by over 0.02 J/m², in 3 of 34 films with an ending or moved ions that keep their phase. The largest gain was 0.09 J/m², or 8% of their mean surface energy. The records give the forms so found, but a film with no such start may have missed as much. With hydrogen on the faces, the levels depend on which of several nearly tied arrangements is lowest. In 33 of our first 94 watered films with several forms, those within 0.1 eV of each other differed by over 0.5 eV in the vacuum's step, and by up to 1.9 eV, or 30% of an ionisation energy. One-shot gaps are wider than self-consistent ones by 10% in TiO2, 32% in CeO2, and within 5% of them in our other compounds that had both."], "members": [{"member": "5 layers", "note": "A film that we count as having left this phase is 0.06 J/m² lower in r²SCAN+rVV10. The bare film that its change counts from is only metastable, 0.09 J/m² over one that has left the phase, in r²SCAN+rVV10.", "r²SCAN+rVV10": 7.38, "one-shot HSE06": 8.08}, {"member": "6 layers", "note": "A film that we count as having left this phase is 0.08 J/m² lower in r²SCAN+rVV10.", "r²SCAN+rVV10": 7.47, "one-shot HSE06": 8.17}], "agreement": {"margin": 0.05, "one-shot HSE06 against r²SCAN+rVV10": {"on_each_member's_sign": {"agree": 2, "disagree": 0}, "on_each_pair's_order": {"agree": 1, "disagree": 0}, "mean_difference": 0.7, "mean_absolute_difference_as_percent_of_the_mean_size": 9.4, "mean_absolute_difference_in_changes_between_members_as_percent_of_their_mean_size": 0.0}}}, {"quantity": "the energy of the change from the bare film, against free H2O at 0 K, in eV for each (H2O taken up)", "methods_and_checks": ["Single points, in VASP unless another code is named, on r²SCAN+rVV10 structures that the learned potential PET-MAD searched, at 0 K with static nuclei. One-shot HSE06 is HSE06's energy and levels on r²SCAN+rVV10's orbitals, without self-consistency. r²SCAN+rVV10's adsorption energies of water, with no vibrations, against 10 heats measured on oxides' powders: 39% off on average (our mark is 25%), and 10 are too large in size; the changes between them are 59% off (mark 50%), and 26 of 33 go the right way. This missed our marks. r²SCAN+rVV10's adsorption energies of water and ammonia, with no vibrations, against 6 from thermal desorption off single faces of TiO2 and MgO: 24% off on average (our mark is 25%), and 5 are too large in size; the changes between them are 40% off (mark 50%), and 6 of 6 go the right way. This met our marks. r²SCAN+rVV10's surface energies with water, against 7 measured on powders: 62% off on average (our mark is 25%), and 0 are too large in size; the changes between them are 92% off (mark 50%), and 13 of 17 go the right way. This missed our marks. A search with twice the effort, from another seed, found a lower form, by over 0.02 J/m², in 3 of 34 films with an ending or moved ions that keep their phase. The largest gain was 0.09 J/m², or 8% of their mean surface energy. The records give the forms so found, but a film with no such start may have missed as much."], "members": [{"member": "5 layers", "note": "A film that we count as having left this phase is 0.06 J/m² lower in r²SCAN+rVV10. The bare film that its change counts from is only metastable, 0.09 J/m² over one that has left the phase, in r²SCAN+rVV10.", "r²SCAN+rVV10": -1.604, "r²SCAN": -1.484, "PBEsol": -1.47, "LDA": -1.881, "one-shot HSE06": -1.355}, {"member": "6 layers", "note": "A film that we count as having left this phase is 0.08 J/m² lower in r²SCAN+rVV10.", "r²SCAN+rVV10": -1.608, "r²SCAN": -1.497, "PBEsol": -1.471, "LDA": -1.865, "one-shot HSE06": -1.369}], "agreement": {"margin": 0.03, "all methods": {"on_each_member's_sign": {"agree": 2, "disagree": 0}, "on_each_pair's_order": {"agree": 0, "disagree": 0, "too_close_to_tell": 1}}, "r²SCAN against r²SCAN+rVV10": {"on_each_member's_sign": {"agree": 2, "disagree": 0}, "on_each_pair's_order": {"agree": 0, "disagree": 0, "too_close_to_tell": 1}, "mean_difference": 0.116, "mean_absolute_difference_as_percent_of_the_mean_size": 7.2, "mean_absolute_difference_in_changes_between_members_as_percent_of_their_mean_size": null}, "PBEsol against r²SCAN+rVV10": {"on_each_member's_sign": {"agree": 2, "disagree": 0}, "on_each_pair's_order": {"agree": 0, "disagree": 0, "too_close_to_tell": 1}, "mean_difference": 0.136, "mean_absolute_difference_as_percent_of_the_mean_size": 8.4, "mean_absolute_difference_in_changes_between_members_as_percent_of_their_mean_size": null}, "LDA against r²SCAN+rVV10": {"on_each_member's_sign": {"agree": 2, "disagree": 0}, "on_each_pair's_order": {"agree": 0, "disagree": 0, "too_close_to_tell": 1}, "mean_difference": -0.267, "mean_absolute_difference_as_percent_of_the_mean_size": 16.6, "mean_absolute_difference_in_changes_between_members_as_percent_of_their_mean_size": null}, "one-shot HSE06 against r²SCAN+rVV10": {"on_each_member's_sign": {"agree": 2, "disagree": 0}, "on_each_pair's_order": {"agree": 0, "disagree": 0, "too_close_to_tell": 1}, "mean_difference": 0.244, "mean_absolute_difference_as_percent_of_the_mean_size": 15.2, "mean_absolute_difference_in_changes_between_members_as_percent_of_their_mean_size": null}}}, {"quantity": "the mean surface stress, in N/m", "methods_and_checks": ["Single points, in VASP unless another code is named, on r²SCAN+rVV10 structures that the learned potential PET-MAD searched, at 0 K with static nuclei. One-shot HSE06 is HSE06's energy and levels on r²SCAN+rVV10's orbitals, without self-consistency. It hasn't been checked against measurements. A search with twice the effort, from another seed, found a lower form, by over 0.02 J/m², in 3 of 34 films with an ending or moved ions that keep their phase. The largest gain was 0.09 J/m², or 8% of their mean surface energy. The records give the forms so found, but a film with no such start may have missed as much."], "members": [{"member": "5 layers", "note": "A film that we count as having left this phase is 0.06 J/m² lower in r²SCAN+rVV10. The bare film that its change counts from is only metastable, 0.09 J/m² over one that has left the phase, in r²SCAN+rVV10.", "r²SCAN+rVV10": -0.57}, {"member": "6 layers", "note": "A film that we count as having left this phase is 0.08 J/m² lower in r²SCAN+rVV10.", "r²SCAN+rVV10": -0.63}]}]}